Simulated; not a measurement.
{"material": "amorphous Fe₆₀Al₁₉B₁₄Si₇", "nominal_atomic_percent": {"Al": 19.0, "B": 14.0, "Fe": 60.0, "Si": 7.0}, "how_its_cells_were_made": "The learned potential PET-OMat-S 1.0 cooled 4 melts of about 100 atoms (starting temperature 2400 to 2700 K) at 65 to 73 K/ps, with its pressure corrected to DFT's, to 45% of their starting temperature, and then to 300 K in a few ps. VASP, in r²SCAN at one k-point, with collinear spin from a ferromagnetic start, then relaxed each glass's atoms and volume at 0 K. So fast a quench leaves more disorder than a real glass has, and the composition may really crystallise or unmix.", "cell": "Number 2 of 4. One cell's values scatter about the glass's.", "atoms_in_the_cell": {"Al": 20, "B": 14, "Fe": 61, "Si": 7}, "structure": {"method": "A learned potential's quench, relaxed in r²SCAN by VASP.", "cubic_cell_side_angstrom": 10.552, "positions_angstrom": {"Al": [[6.69, 5.81, 6.0], [2.91, 3.03, 6.09], [8.41, 9.27, 0.96], [9.71, 8.48, 7.73], [3.67, 0.52, 2.01], [1.56, 5.02, 10.24], [8.07, 9.67, 4.21], [5.59, 2.44, 0.92], [3.74, 8.39, 2.09], [10.18, 0.33, 3.24], [1.24, 9.41, 1.5], [0.72, 6.83, 3.82], [0.21, 6.96, 1.01], [7.92, 1.74, 5.38], [3.87, 5.6, 9.17], [4.47, 7.1, 6.41], [2.29, 7.58, 8.13], [7.64, 6.71, 3.63], [3.06, 5.71, 2.39], [5.64, 4.75, 2.32]], "B": [[9.37, 2.44, 7.12], [5.93, 1.63, 9.32], [5.73, 4.65, 0.03], [1.93, 3.59, 1.59], [10.22, 1.86, 5.71], [2.68, 2.3, 0.59], [8.59, 7.12, 1.6], [0.62, 0.42, 5.54], [9.07, 2.61, 0.26], [8.39, 5.28, 9.25], [8.23, 2.46, 3.32], [10.35, 10.46, 8.85], [0.47, 4.41, 1.66], [10.36, 5.35, 7.15]], "Fe": [[0.14, 6.45, 8.96], [4.95, 6.61, 0.72], [8.66, 6.28, 7.52], [5.79, 10.14, 8.72], [8.29, 9.88, 9.12], [2.58, 5.73, 5.24], [9.97, 2.65, 2.14], [7.28, 1.55, 7.81], [1.32, 2.04, 4.4], [8.68, 7.32, 9.8], [7.84, 0.75, 2.34], [8.55, 7.82, 5.71], [4.05, 9.39, 7.14], [6.07, 2.37, 3.39], [9.35, 5.58, 5.19], [5.03, 6.83, 3.76], [0.02, 9.04, 5.12], [4.45, 4.65, 7.0], [2.72, 0.38, 5.87], [0.66, 8.8, 9.74], [7.43, 4.18, 4.24], [5.94, 3.09, 5.95], [3.6, 3.06, 2.66], [1.5, 0.67, 10.01], [0.63, 6.94, 6.33], [6.38, 5.81, 8.81], [1.26, 9.78, 7.44], [0.63, 2.8, 10.55], [3.73, 4.08, 0.47], [9.54, 0.28, 6.86], [0.87, 1.76, 7.55], [4.63, 7.88, 8.97], [1.32, 4.31, 3.63], [9.56, 4.77, 0.32], [4.09, 1.16, 10.09], [9.42, 1.68, 9.02], [1.9, 5.03, 7.56], [9.66, 8.35, 2.87], [5.61, 10.07, 0.76], [1.48, 1.44, 2.06], [5.21, 3.48, 8.92], [6.8, 7.88, 7.75], [9.96, 0.57, 0.57], [0.46, 3.8, 6.13], [6.28, 8.4, 5.21], [7.73, 3.49, 1.64], [7.5, 1.05, 10.51], [4.13, 9.12, 4.44], [1.94, 10.04, 3.78], [5.7, 0.35, 5.71], [10.11, 3.96, 8.63], [4.8, 1.67, 7.42], [9.45, 5.35, 2.64], [2.57, 7.32, 0.13], [7.47, 3.48, 9.76], [4.5, 4.45, 4.48], [2.72, 3.08, 8.93], [7.34, 5.83, 0.7], [7.9, 3.92, 7.34], [4.1, 1.47, 4.38], [6.39, 8.25, 2.23]], "Si": [[6.56, 8.09, 10.18], [3.21, 9.47, 9.85], [9.73, 3.44, 4.28], [5.79, 10.43, 3.27], [2.92, 0.73, 8.15], [7.47, 9.86, 6.78], [2.3, 8.4, 5.61]]}}, "density": {"method": "The volume that VASP's r²SCAN gave after the learned potential's quench.", "known_error": "Against 31 measured amorphous metals it was 3% high on average, and its root-mean-square error in a change was 9%.", "g_per_cm3": 6.07}}